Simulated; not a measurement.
{"formula": "Sr2SnO4", "space_group": "I4/mmm", "property": "point defect", "of": {"defect": "F on O's site", "site": ["O", "4e", 0, 0, 0.1633]}, "method": {"name": "r²SCAN supercell at one k-point, searched from several starting structures in PBEsol, corrected for its size, and set against HSE06's band edges", "program": "VASP 6.6.1, with our DFT code for the band edges and the permittivity, and pydefect 0.10.1 for the correction", "known_error": "Twenty donors' levels were 0.15 eV from measured ones on average, but the seven deeper than 0.1 eV were 0.4 off and the worst 1.4; formation energies were 0.5 eV off for Schottky and Frenkel pairs, nearly all in halides, and a like calculation of neutral oxygen vacancies was 0.8 eV off."}, "notes": ["The remaining notes are on the crystal's structure and ground state.", "The gap in r²SCAN is typically 20 to 30% too narrow, by our tests."], "structure": {"cell": {"a": 4.057, "c": 12.622}, "sites": [["Sr", "4e", 0, 0, 0.3537], ["Sn", "2a", 0, 0, 0], ["O", "4c", 0, 0.5, 0], ["O", "4e", 0, 0, 0.1633]], "relaxed_in": "r²SCAN", "starting_structure": "a calculated one from the Materials Project"}, "values": {"host_band_gap_eV": 4.51, "stable_charges": [1, -1], "transition_levels": [{"charges": "+1/-1", "above_valence_band_eV": 3.88, "below_conduction_band_eV": 0.63}], "formation_energy_with_fermi_level_at_valence_band_top_eV": {"+1": -2.28, "-1": 5.48}, "formation_energy_with_fermi_level_in_mid_gap_eV": -0.03, "growth_for_these_energies": {"favours_the_defect": "most", "chemical_potentials_from_elements_at_0_K_eV": {"F": -4.96, "O": -3.21}, "in_equilibrium_with": ["elemental Sn", "solid SrF₂ from the Materials Project"]}}, "ground_state": {"method": "r²SCAN", "program": "our DFT code", "energy_above_hull_meV_per_atom": 6, "magnetic_order": "none"}, "notes_on_the_results": {"notes": ["Charges from +1 to −1 were calculated, in a supercell of 63 atoms whose images lie 10.7 Å apart. There, at one mean-value k-point, away from Γ, VASP relaxed ten defect structures with PBEsol, and then, with r²SCAN, the best at each charge that the defect held. A relaxation stops, often at its first step in the second functional, once it is predicted to gain under 4 meV more in the first or 8 meV in the second, and that gain is counted. One that runs out of steps may have up to 50 meV left. The size correction (after Kumagai and Oba) uses a static permittivity of 12 to 28 by axis. Of two sites it is on the one that is lowest at a charge of +1, by 0.88 eV in PBEsol. Its other charges were started only there, and on another site its levels may differ.", "Aligned by the mean electrostatic potential, HSE06's valence-band top lies 0.77 eV below r²SCAN's, and its conduction-band bottom 0.14 eV above r²SCAN's, whose gap is 3.60 eV with the supercell's settings. These values leave out spin–orbit coupling, which hardly changes the ground state's gap. Unless it is said below, a deep level stays put while those edges move, so its depth changes by that edge's shift.", "The level (+1/−1) takes more than one electron at once (negative U), and there the charge 0 lies 0.16 eV higher with its electron self-trapped (and its self-interaction taken out).", "At a charge of +1, it has 1 Sn at 2.24 Å, 3 Sr at 2.39 to 2.73 Å and 1 O at 2.73 Å, where O had 1 Sn at 2.06 Å, 5 Sr at 2.40 to 2.88 Å and 1 O at 2.89 Å (of which 2 Sr are now 3.31 Å away), and lies 0.4 Å off the site. At a charge of −1, it has 4 Sr at 2.39 to 2.51 Å and 4 O at 2.76 to 2.89 Å, where O had 1 Sn at 2.06 Å, 5 Sr at 2.40 to 2.88 Å and 1 O at 2.89 Å (of which 2 Sr are now 4.73 Å away and 1 Sn is now 3.19 Å away), and lies 2.1 Å off the site.", "The following capture's numbers are only for information, and aren't settled, since one of its two states is never stable. At a charge of 0 the defect can capture a hole from the valence-band top, which frees 4.04 eV. The atoms then move, by 2.1 amu^½ Å in mass-weighted distance, and give 1.03 eV to phonons, so the emission peaks at 3.02 eV. Of that relaxation, 0.38 eV is the correction for the cell's size, mostly for the ions' polarisation beyond it. The motion and its forces are only those within the cell. By the forces that set off that motion, the phonons' mean energy is 70 meV, and so the Huang–Rhys factor is 15. That makes the band 0.63 eV wide at half its height in the cold, and 0.67 eV at 300 K. The two states' parabolas cross 2.2 eV up, which is the classical barrier to capture without light. Any error in HSE06's gap passes into these energies. This capture is at the level (+1/0), 4.04 eV above the valence-band top and 0.47 eV below the conduction-band bottom. That isn't among the levels above, since the state at a charge of 0 misses being stable by 0.16 eV where it comes nearest. In that state the electron traps itself. 31% of its orbital is on one Sn, with 7% on one O nearby. The Sn's 5 bonds to O, of 2.02 Å, lengthen by between 0.04 and 0.08 Å, and its bond to F, of 2.24 Å, lengthens by 0.27 Å.", "With the Fermi level at the valence-band top, the formation energy is 1.76 eV at a charge of 0. By these runs that charge is never stable.", "F₂ and O₂ are taken as no richer than at 1000 K and 1 bar, and all else is at 0 K. With the Fermi level less than 2.28 eV above the valence-band top its energy is below zero, so it would form until it had pushed the Fermi level back.", "At a charge of −1 it has moved so far that it is really an interstitial beside a vacancy. Only the nearest neighbours are listed, so longer bonds may be left out. HSE06 often makes so wide a gap too narrow, by a few tenths of an eV or, in the widest, by over 2 eV, so levels may lie further from one edge or both than is given, and one just inside the true gap may be missed. The edges' error also passes into the formation energies of charged states, and of those with a shallow or localised carrier.", "The remaining notes are on the crystal's structure and ground state.", "The crystal lies 6 meV per atom above another structure of this formula, one from the Materials Project in space group P4_2/ncm."]}, "run_times": {"this_property": ["Our DFT code, r²SCAN single point (7 atoms, 100 k-points): 3 s on 4 vCPUs (AMD EPYC).", "Our DFT code, HSE06 single point with band energies (7 atoms, 75 k-points, bands at 2 k-points): 16 s on 16 vCPUs (AMD EPYC).", "Our DFT code, r²SCAN single point with band energies (7 atoms, 243 k-points, bands at 4 k-points): 4 s on 4 vCPUs (AMD EPYC).", "Our DFT code, r²SCAN DFPT Γ-point phonons, permittivity and Born charges with their ground state (7 atoms, 100 k-points, further k-points of its own for the field's response): 16 s on 4 vCPUs (AMD EPYC).", "pydefect, finite-size charge corrections, 12 runs: 2 to 3 s each on 4 vCPUs (AMD EPYC), summing to 28 s.", "Its runs, timed or not, include those on the perfect crystal, and any on an element, but not those behind its hull of competing phases."]}}